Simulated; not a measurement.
{"formula": "Ni2MnAl", "space_group": "Fm-3m", "property": "magnetic ground state among collinear orders", "method": {"name": "r²SCAN", "program": "dft", "known_error": "On metals of V to Ni other than oxides and halides in our tests, it told rightly whether a magnet has a net moment or is an antiferromagnet in 82 of 96, made strong magnets' net moments 14% too large on average, and gave moments to 13 of 22 that have no magnetic order."}, "notes": ["The moments are spins alone, and a site's is that within a sphere whose radius is about 0.4 of its atom's shortest bond.", "Moments that are too large can reverse the polarisation's sign, as they do in iron.", "In our tests r²SCAN made most magnetic metals' net moments too large, a few by over half. A weak moment can be several times too large, and even a large one may not be real."], "caution": "Some of these results are doubtful; see the notes after them.", "values": {"magnetic_order": "ferromagnetic", "kind_of_order_is_decided_in_this_method": true, "net_moment_μB_per_formula_unit": 4.79, "magnetisation_T": 1.16, "site_moments_μB": {"Ni": 0.61, "Mn": 3.63, "Al": -0.04}, "spin_polarisation_at_fermi_level_percent": -56, "list_of_orders": [{"order": "parallel spins", "energy_meV_per_magnetic_atom": 0}, {"order": "spins opposed in 1/4 of the Mn–Mn pairs at 4.08 Å and half at 5.77 Å", "energy_meV_per_magnetic_atom": 25}, {"order": "spins opposed in half of the Mn–Mn pairs at 4.08 Å and all at 5.77 Å", "energy_meV_per_magnetic_atom": 47}, {"order": "spins opposed in 2/3 of the Mn–Mn pairs at 4.08 Å and 1/3 at 5.77 Å", "energy_meV_per_magnetic_atom": 54}]}, "structure": {"cell": {"a": 5.766}, "sites": [["Ni", "8c", 0.25, 0.25, 0.25], ["Mn", "4a", 0, 0, 0], ["Al", "4b", 0.5, 0.5, 0.5]], "relaxed_in": "r²SCAN", "starting_structure": "a calculated one from the Materials Project"}, "measured": ["The measured magnetic order of its Mn atoms is ferromagnetic (quoted by Samanta et al., Journal of Physics D: Applied Physics, 2020).", "A real order can be non-collinear, or repeat over a longer distance than any of the few arrangements that are calculated."], "ground_state": {"method": "r²SCAN", "program": "dft", "energy_above_hull_meV_per_atom": 0}, "notes_on_the_results": {"notes": ["By their coarse meshes of k-points, the list's energies can be several meV off.", "The polarisation is averaged over about 0.1 eV, and is negative since it favours the minority spin.", "This is the lowest state found from six collinear starts. The list's distances and energies, per Ni or Mn atom, are from rougher runs with fewer k-points, on the structure relaxed from parallel spins. With the two compared states relaxed and with the full k-points, the best other state of short period lies 48 meV per Ni or Mn atom higher. An order that turns over less often, as with two layers up and two down, lies closer to parallel spins, at +23 meV per Ni or Mn atom with the full k-points, but isn't counted as the best other state. The list leaves out further states, from +63 up."]}}